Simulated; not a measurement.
{"formula": "C4H10Bi", "space_group": "P2_1/c", "property": "point defect", "of": {"defect": "C vacancy", "site": ["C", "4e", 0.3022, 0.672, 0.4592]}, "method": {"name": "r²SCAN+rVV10 supercell at one k-point, searched from several starting structures in PBEsol, corrected for its size, and set against HSE06's band edges", "program": "VASP 6.6.1, with our DFT code for the band edges and the permittivity, and pydefect 0.10.1 for the correction"}, "notes": ["Only the nearest neighbours are listed, so longer bonds may be left out.", "The remaining notes are on the crystal's structure and ground state.", "Without spin–orbit coupling, the gap in r²SCAN+rVV10 of a compound of Pb, Bi or Po can be far wider than the real one, as it is in PbTe and Bi₂Te₃.", "With spin–orbit coupling a gap in r²SCAN+rVV10 is usually too narrow, so it needn't be nearer the real one than the gap without."], "caution": "Some of these results are doubtful; see the notes after them.", "structure": {"cell": {"a": 9.316, "b": 7.007, "c": 9.564, "beta": 113.25}, "sites": [["C", "4e", 0.1294, 0.1148, 0.3689], ["C", "4e", 0.1646, 0.6192, 0.4985], ["C", "4e", 0.223, 0.1039, 0.5392], ["C", "4e", 0.3022, 0.672, 0.4592], ["Bi", "4e", 0.4423, 0.5838, 0.1135], ["H", "4e", 0.0193, 0.1924, 0.3415], ["H", "4e", 0.0811, 0.7365, 0.476], ["H", "4e", 0.0984, 0.5265, 0.8175], ["H", "4e", 0.1003, 0.4972, 0.4318], ["H", "4e", 0.1549, 0.0428, 0.5988], ["H", "4e", 0.1938, 0.1881, 0.3109], ["H", "4e", 0.2023, 0.5802, 0.6185], ["H", "4e", 0.264, 0.2439, 0.5886], ["H", "4e", 0.2654, 0.7175, 0.3409], ["H", "4e", 0.3834, 0.5529, 0.4781]], "relaxed_in": "r²SCAN+rVV10", "starting_structure": "a measured one from the Crystallography Open Database"}, "values": {"stable_charges": null, "transition_levels": null, "formation_energy_with_fermi_level_at_valence_band_top_eV": null, "formation_energy_with_fermi_level_in_mid_gap_eV": null}, "ground_state": {"method": "r²SCAN+rVV10", "program": "our DFT code", "energy_above_hull_meV_per_atom": 133, "magnetic_order": "none"}, "notes_on_the_results": {"notes": ["Charges from +2 to −2 were calculated, in a supercell of 120 atoms whose images lie 10.4 Å apart. There, at one mean-value k-point, away from Γ, VASP relaxed 17 defect structures with PBEsol, and then, with r²SCAN+rVV10, the best at each charge that the defect held. A relaxation stops, often at its first step in the second functional, once it is predicted to gain under 4 meV more in the first or 8 meV in the second, and that gain is counted. One that runs out of steps may have up to 50 meV left. The size correction (after Kumagai and Oba) uses a static permittivity of 3.4 to 3.8 by axis. Of two sites it is on the one that is lowest at a charge of 0, by 0.68 eV in PBEsol. Its other charges were started only there, and on another site its levels may differ. Of the four sites that C has, only three were calculated.", "The band edges are HSE06's, by our DFT code, 3.2 eV apart. Aligned by the mean electrostatic potential, HSE06's valence-band top lies 0.22 eV below r²SCAN+rVV10's, and its conduction-band bottom 0.26 eV above r²SCAN+rVV10's, whose gap is 2.73 eV with the supercell's settings. These values leave out spin–orbit coupling, which narrows the ground state's gap by 0.28 eV. Unless it is said below, a deep level stays put while those edges move, so its depth changes by that edge's shift.", "The defect's levels aren't settled, since at a charge of +2 and −2 a run didn't finish or didn't settle, and at a charge of +1 and −1 the whole cell rearranged. Started from the same rearrangement, the perfect supercell gains nothing that matters in PBEsol, so the rearrangement is the defect's own, and reaches too far for this cell.", "The study goes on without counting those runs of the defect, so none of the numbers below is settled. That leaves no calculated state at a charge of +2 and +1, though one there may be stable. It may lie far lower, so any formation energy below may be far too high, and any charge beyond those that were calculated is a guess. The states that are counted give no level in the gap.", "At a charge of 0, one H atom nearby moves 1.7 Å, into the empty site, and then has 1 Bi at 1.85 Å and 1 H at 2.06 Å, while one other H atom moves 1.1 Å, and 4 atoms have between them formed 1 C–H bond of 1.09 Å and 1 Bi–H bond of 1.85 Å.", "Formation energy, not settled: 0.01 eV with the Fermi level in mid-gap (0.01 eV at the valence-band top and 0.01 eV at the conduction-band bottom), with a chemical potential, counted from the element at 0 K, of 0.00 eV for C, in equilibrium with elemental C and solid CH₄ from the Materials Project. By these energies the crystal can't form from H₂ at 1000 K and 1 bar (−0.71 eV for H), so, of the growths that its competing phases allow, the one that needs the least of that gas is taken, whether or not it is the best. These energies put the crystal 133 meV per atom above its competing phases of other formulas, so it is taken as level with them, which narrows the chemical potentials' range or fixes them.", "At a charge of +2, +1, 0, −1 and −2 at least one starting structure didn't settle, or rearranged the whole cell, and is left out. It didn't settle on every site, so a lower one may have been missed.", "These further numbers aren't settled. A state at a charge of +1 isn't counted, since the whole cell rearranged. If it is counted, then by r²SCAN+rVV10's own states, at +1, 0, −1 and −2, the uncounted state at a charge of +1 misses being stable by 0.18 eV.", "The remaining notes are on the crystal's structure and ground state.", "Its volume ends 8% smaller than in the measured structure from which it began. The calculation leaves out thermal and zero-point expansion."], "on_the_method": {"known_error": "This sort of defect wasn't checked systematically, but donors' levels deeper than 0.1 eV were 0.4 eV from measured ones on average, and anion vacancies' 0.6 eV; formation energies were 0.5 eV off for Schottky and Frenkel pairs, nearly all in halides, and a like calculation of neutral oxygen vacancies was 0.8 eV off."}}, "run_times": {"this_property": ["Our DFT code, r²SCAN single point, 2 runs (60 atoms): 12 s (24 k-points) and 31 s (72 k-points) on 16 vCPUs (Intel Xeon).", "Our DFT code, r²SCAN single point with band energies, 3 runs (60 atoms): from 9 s (36 k-points, bands at 4 k-points) to 45 s (24 k-points, bands at 69 k-points) on 16 vCPUs, summing to 77 s.", "Our DFT code, HSE06 single point with band energies (60 atoms, 24 k-points, bands at 2 k-points): 2.5 min on 32 vCPUs (Intel Xeon).", "Our DFT code, r²SCAN DFPT Γ-point phonons, permittivity and Born charges with their ground state (60 atoms, 30 k-points, further k-points of its own for the field's response): 89 s on 16 vCPUs (AMD EPYC).", "pydefect, finite-size charge corrections, 18 runs: 2 to 3 s each on 4 vCPUs, summing to 41 s.", "Its runs, timed or not, include those on the perfect crystal, and any on an element, but not those behind its hull of competing phases."]}}